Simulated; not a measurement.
{"formula": "GeS2", "space_group": "Fdd2", "property": "relaxed structure and ground state", "method": {"name": "SCAN", "program": "VASP 6.6.1", "in_general": "The crystal is relaxed with density functional theory in VASP, a plane-wave PAW code, using SCAN, a meta-GGA functional, with spin. DFT starts from a learned potential's guess (PET-MAD or PET-OMat) where that lies near the starting structure, and from the starting structure too where the guess goes far. A few collinear magnetic orders are tried wherever a moment survives, and the relaxation keeps the starting symmetry unless such an order lowers it. All this is at 0 K, for perfectly ordered crystals, without zero-point energy, spin–orbit coupling, a Hubbard U or long-range dispersion forces. VASP gives the energies, forces and stresses, and our own optimiser moves the atoms and the cell, with the stress corrected for the finite cutoff."}, "values": {"volume_Å3_per_atom": 26.35, "density_g_per_cm3": 2.87, "formation_energy_eV_per_atom": -0.382, "band_gap_eV": 2.68, "least_direct_gap_eV": 2.78, "magnetic_order": "none"}, "structure": {"cell": {"a": 11.708, "b": 22.667, "c": 7.15}, "sites": [["Ge", "8a", 0, 0, 0], ["Ge", "16b", 0.1221, 0.1127, 0.2602], ["S", "16b", 0.0487, 0.4262, 0.309], ["S", "16b", 0.0638, 0.3715, 0.8026], ["S", "16b", 0.0911, 0.2721, 0.408]], "relaxed_in": "SCAN", "starting_structure": "a calculated one from the Materials Project", "before_relaxation": {"space_group": "Fdd2", "cell": {"a": 11.668, "b": 22.674, "c": 7.262}, "sites": [["Ge", "8a", 0, 0, 0], ["Ge", "16b", 0.1211, 0.1128, 0.2565], ["S", "16b", 0.0483, 0.4265, 0.3112], ["S", "16b", 0.0655, 0.3714, 0.795], ["S", "16b", 0.0912, 0.2724, 0.4061]]}}, "notes_on_the_results": {"notes": ["Relaxed GeS₂: space group Fdd2, 18 atoms in the primitive cell, 26.35 Å³ per atom, 2.87 g/cm³", "Neighbours: Ge1 has 4 S at 2.23 Å [GeS₄ tetrahedron, angles 105 to 119°]. Ge2 has 4 S (1 at 2.22, 2 at 2.23 and 1 at 2.24 Å) [GeS₄ tetrahedron, angles 101 to 114°]. S1 has 2 Ge at 2.23 and 2.24 Å (101° apart). S2 has 2 Ge at 2.23 Å (102° apart). S3 has 2 Ge at 2.22 and 2.23 Å (102° apart). The shortest Ge–Ge distance is 3.45 Å.", "Formation energy: −0.382 eV per atom, from Ge (space group Fd-3m) and orthorhombic S₈ (space group Fddd).", "Magnetism: no moments survive from a start with parallel spins.", "Band gap (SCAN): 2.68 eV, indirect, from a point near k = (1, 1, 0.22) to a point near k = (0, 0.45, 0.14). The least direct gap is 2.78 eV, at a point near k = (0.07, 0.36, 0.16). Here k is in the reciprocal axes of the conventional cell."]}, "run_times": {"this_calculation": ["The learned potential PET-MAD, first guess at the structure, which DFT may not use (18 atoms): 12 s on 4 vCPUs (AMD EPYC).", "VASP, SCAN single point, 2 runs (18 atoms): 4.9 min (15 k-points, spin-polarised, light settings) and 9.6 min (48 k-points) on 16 vCPUs (AMD EPYC).", "The learned potential PET-OMat, finite-difference Hessian to precondition DFT's relaxation (18 atoms): 8 s on 4 vCPUs (AMD EPYC).", "VASP, SCAN relaxation (18 atoms, 15 k-points, 3 steps): 17 min on 16 vCPUs (AMD EPYC).", "VASP, SCAN single point with band energies (18 atoms, 20 k-points, bands at 167 k-points): 59 min on 16 vCPUs (AMD EPYC).", "Together these used 24 vCPU-hours."]}}